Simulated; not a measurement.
{"formula": "Ca2MgFe(CO3)4", "space_group": "P-1", "property": "infrared spectrum", "method": {"name": "r²SCAN+U (U = 2.5 eV on Fe), from the harmonic vibrations at Γ and the Born charges, with those charges from Berry phases, and with the electronic permittivity in HSE06", "program": "dft", "known_error": "In our tests of r²SCAN on 200 measured infrared and Raman lines of 41 crystals, half of the frequencies were within 1.6% and nine in ten within 7%, soft ones worst, but no intensity was compared with a measurement; none of those tests was on a magnet."}, "notes": ["In our tests HSE06's electronic permittivity was 5% below the measured one in MnO, and 7 to 25% below PBEsol+U's in four oxides.", "By symmetry, the optical modes are 24Ag, seen in Raman spectra alone; and 33Au, seen in infrared spectra alone.", "Only a few kinds of bond are examined in naming a mode's motion, so it may also stretch others.", "The lines are at their harmonic, transverse frequencies. Stability away from Γ wasn't calculated. Intensities are areas, averaged over directions and for a mole of the formula as it's written. A relative one has the largest as 100, and is null where symmetry forbids the line. Only the main shares of the kinetic energy are given.", "The remaining notes are on the crystal's structure and ground state.", "In our tests on oxides, the gap in r²SCAN with a U missed measured ones by 0.5 eV on average, and was about as often too wide as too narrow.", "r²SCAN+U can choose the wrong magnetic order, or give one to a crystal that really has none."], "caution": "Some of these results are doubtful; see the notes after them.", "structure": {"cell": {"a": 4.834, "b": 6.027, "c": 7.738, "alpha": 106.51, "beta": 90.07, "gamma": 90.61}, "sites": [["Ca", "1a", 0, 0, 0], ["Ca", "1h", 0.5, 0.5, 0.5], ["Mg", "1b", 0, 0, 0.5], ["Fe", "1e", 0.5, 0.5, 0], ["C", "2i", 0.0019, 0.4863, 0.755], ["C", "2i", 0.5004, 0.0125, 0.7413], ["O", "2i", 0.1137, 0.3449, 0.6172], ["O", "2i", 0.1543, 0.6169, 0.8805], ["O", "2i", 0.2355, 0.0032, 0.2737], ["O", "2i", 0.2624, 0.4963, 0.2351], ["O", "2i", 0.342, 0.8876, 0.6172], ["O", "2i", 0.3928, 0.1472, 0.8848]], "relaxed_in": "r²SCAN+U (U = 2.5 eV on Fe)", "starting_structure": "a calculated one from the Materials Project"}, "values": {"infrared_active_lines": 33, "strongest_line_cm-1": 1413, "its_intensity_km_per_mol": 5446, "total_intensity_km_per_mol": 15190, "highest_polar_longitudinal_frequency_cm-1": 1582, "lines": [{"frequency_cm-1": 71, "symmetry": "Au", "relative_intensity": 0, "raman_active": false, "kinetic_energy": "O 41%, Ca 31%, Fe 16%"}, {"frequency_cm-1": 127, "symmetry": "Au", "relative_intensity": 0, "raman_active": false, "kinetic_energy": "O 42%, Ca 32%, Fe 20%"}, {"frequency_cm-1": 128, "symmetry": "Ag", "relative_intensity": null, "raman_active": true, "kinetic_energy": "O 91%", "motion": "shifts CO₃ groups"}, {"frequency_cm-1": 135, "symmetry": "Au", "relative_intensity": 0, "raman_active": false, "kinetic_energy": "O 48%, Fe 24%"}, {"frequency_cm-1": 139, "symmetry": "Au", "relative_intensity": 2, "raman_active": false, "kinetic_energy": "O 53%, Ca 38%"}, {"frequency_cm-1": 140, "symmetry": "Ag", "relative_intensity": null, "raman_active": true, "kinetic_energy": "O 85%, C 15%", "motion": "shifts CO₃ groups"}, {"frequency_cm-1": 146, "symmetry": "Au", "relative_intensity": 3, "raman_active": false, "kinetic_energy": "O 61%, Ca 33%"}, {"frequency_cm-1": 150, "symmetry": "Au", "relative_intensity": 5, "raman_active": false, "kinetic_energy": "O 68%, Ca 25%"}, {"frequency_cm-1": 164, "symmetry": "Au", "relative_intensity": 0, "raman_active": false, "kinetic_energy": "Ca 68%, O 21%"}, {"frequency_cm-1": 174, "symmetry": "Ag", "relative_intensity": null, "raman_active": true, "kinetic_energy": "O 90%", "motion": "shifts CO₃ groups"}, {"frequency_cm-1": 181, "symmetry": "Ag", "relative_intensity": null, "raman_active": true, "kinetic_energy": "O 87%", "motion": "shifts CO₃ groups"}, {"frequency_cm-1": 185, "symmetry": "Au", "relative_intensity": 0, "raman_active": false, "kinetic_energy": "O 74%"}, {"frequency_cm-1": 191, "symmetry": "Ag", "relative_intensity": null, "raman_active": true, "kinetic_energy": "O 85%, C 15%", "motion": "shifts CO₃ groups"}, {"frequency_cm-1": 211, "symmetry": "Au", "relative_intensity": 1, "raman_active": false, "kinetic_energy": "Ca 35%, Fe 30%, O 26%"}, {"frequency_cm-1": 221, "symmetry": "Au", "relative_intensity": 2, "raman_active": false, "kinetic_energy": "Fe 42%, Ca 32%, O 24%"}, {"frequency_cm-1": 224, "symmetry": "Ag", "relative_intensity": null, "raman_active": true, "kinetic_energy": "O 92%", "motion": "turns CO₃ groups"}, {"frequency_cm-1": 247, "symmetry": "Ag", "relative_intensity": null, "raman_active": true, "kinetic_energy": "O 92%", "motion": "turns CO₃ groups"}, {"frequency_cm-1": 247, "symmetry": "Au", "relative_intensity": 2, "raman_active": false, "kinetic_energy": "Ca 35%, O 29%, Fe 17%"}, {"frequency_cm-1": 255, "symmetry": "Au", "relative_intensity": 0, "raman_active": false, "kinetic_energy": "O 69%, Ca 16%"}, {"frequency_cm-1": 263, "symmetry": "Au", "relative_intensity": 2, "raman_active": false, "kinetic_energy": "O 36%, Ca 27%, Mg 23%"}, {"frequency_cm-1": 288, "symmetry": "Ag", "relative_intensity": null, "raman_active": true, "kinetic_energy": "O 94%", "motion": "turns CO₃ groups"}, {"frequency_cm-1": 292, "symmetry": "Au", "relative_intensity": 5, "raman_active": false, "kinetic_energy": "O 39%, Ca 29%, Fe 23%"}, {"frequency_cm-1": 299, "symmetry": "Ag", "relative_intensity": null, "raman_active": true, "kinetic_energy": "O 95%", "motion": "turns CO₃ groups"}, {"frequency_cm-1": 300, "symmetry": "Au", "relative_intensity": 2, "raman_active": false, "kinetic_energy": "Ca 44%, O 29%"}, {"frequency_cm-1": 310, "symmetry": "Ag", "relative_intensity": null, "raman_active": true, "kinetic_energy": "O 90%", "motion": "turns CO₃ groups"}, {"frequency_cm-1": 321, "symmetry": "Au", "relative_intensity": 9, "raman_active": false, "kinetic_energy": "O 62%"}, {"frequency_cm-1": 329, "symmetry": "Ag", "relative_intensity": null, "raman_active": true, "kinetic_energy": "O 92%", "motion": "turns CO₃ groups"}, {"frequency_cm-1": 333, "symmetry": "Au", "relative_intensity": 8, "raman_active": false, "kinetic_energy": "O 53%, Mg 18%"}, {"frequency_cm-1": 338, "symmetry": "Au", "relative_intensity": 5, "raman_active": false, "kinetic_energy": "O 55%, Ca 27%"}, {"frequency_cm-1": 349, "symmetry": "Au", "relative_intensity": 5, "raman_active": false, "kinetic_energy": "O 47%, Mg 42%", "motion": "stretches Mg–O"}, {"frequency_cm-1": 358, "symmetry": "Ag", "relative_intensity": null, "raman_active": true, "kinetic_energy": "O 85%"}, {"frequency_cm-1": 360, "symmetry": "Au", "relative_intensity": 6, "raman_active": false, "kinetic_energy": "Mg 51%, O 39%", "motion": "stretches Mg–O"}, {"frequency_cm-1": 371, "symmetry": "Au", "relative_intensity": 4, "raman_active": false, "kinetic_energy": "Mg 62%, O 24%", "motion": "stretches Mg–O"}, {"frequency_cm-1": 702, "symmetry": "Ag", "relative_intensity": null, "raman_active": true, "kinetic_energy": "O 93%", "motion": "bends CO₃ groups"}, {"frequency_cm-1": 710, "symmetry": "Au", "relative_intensity": 0, "raman_active": false, "kinetic_energy": "O 92%", "motion": "bends CO₃ groups"}, {"frequency_cm-1": 713, "symmetry": "Ag", "relative_intensity": null, "raman_active": true, "kinetic_energy": "O 93%", "motion": "bends CO₃ groups"}, {"frequency_cm-1": 719, "symmetry": "Ag", "relative_intensity": null, "raman_active": true, "kinetic_energy": "O 93%", "motion": "bends CO₃ groups"}, {"frequency_cm-1": 719, "symmetry": "Au", "relative_intensity": 0, "raman_active": false, "kinetic_energy": "O 92%", "motion": "bends CO₃ groups"}, {"frequency_cm-1": 722, "symmetry": "Au", "relative_intensity": 0, "raman_active": false, "kinetic_energy": "O 92%", "motion": "bends CO₃ groups"}, {"frequency_cm-1": 722, "symmetry": "Ag", "relative_intensity": null, "raman_active": true, "kinetic_energy": "O 92%", "motion": "bends CO₃ groups"}, {"frequency_cm-1": 725, "symmetry": "Au", "relative_intensity": 0, "raman_active": false, "kinetic_energy": "O 92%", "motion": "bends CO₃ groups"}, {"frequency_cm-1": 857, "symmetry": "Au", "relative_intensity": 5, "raman_active": false, "kinetic_energy": "C 78%, O 22%", "motion": "bends CO₃ groups"}, {"frequency_cm-1": 859, "symmetry": "Ag", "relative_intensity": null, "raman_active": true, "kinetic_energy": "C 78%, O 22%", "motion": "bends CO₃ groups"}, {"frequency_cm-1": 864, "symmetry": "Au", "relative_intensity": 0, "raman_active": false, "kinetic_energy": "C 77%, O 23%", "motion": "bends CO₃ groups"}, {"frequency_cm-1": 866, "symmetry": "Ag", "relative_intensity": null, "raman_active": true, "kinetic_energy": "C 76%, O 24%", "motion": "bends CO₃ groups"}, {"frequency_cm-1": 1096, "symmetry": "Ag", "relative_intensity": null, "raman_active": true, "kinetic_energy": "O 100%", "motion": "stretches C–O symmetrically"}, {"frequency_cm-1": 1099, "symmetry": "Au", "relative_intensity": 0, "raman_active": false, "kinetic_energy": "O 100%", "motion": "stretches C–O symmetrically"}, {"frequency_cm-1": 1099, "symmetry": "Ag", "relative_intensity": null, "raman_active": true, "kinetic_energy": "O 100%", "motion": "stretches C–O symmetrically"}, {"frequency_cm-1": 1099, "symmetry": "Au", "relative_intensity": 0, "raman_active": false, "kinetic_energy": "O 100%", "motion": "stretches C–O symmetrically"}, {"frequency_cm-1": 1366, "symmetry": "Ag", "relative_intensity": null, "raman_active": true, "kinetic_energy": "C 75%, O 25%", "motion": "stretches C–O antisymmetrically"}, {"frequency_cm-1": 1413, "symmetry": "Au", "relative_intensity": 100, "raman_active": false, "kinetic_energy": "C 74%, O 26%", "motion": "stretches C–O antisymmetrically"}, {"frequency_cm-1": 1419, "symmetry": "Au", "relative_intensity": 97, "raman_active": false, "kinetic_energy": "C 73%, O 26%", "motion": "stretches C–O antisymmetrically"}, {"frequency_cm-1": 1441, "symmetry": "Ag", "relative_intensity": null, "raman_active": true, "kinetic_energy": "C 74%, O 26%", "motion": "stretches C–O antisymmetrically"}, {"frequency_cm-1": 1448, "symmetry": "Ag", "relative_intensity": null, "raman_active": true, "kinetic_energy": "C 74%, O 26%", "motion": "stretches C–O antisymmetrically"}, {"frequency_cm-1": 1455, "symmetry": "Au", "relative_intensity": 9, "raman_active": false, "kinetic_energy": "C 73%, O 27%", "motion": "stretches C–O antisymmetrically"}, {"frequency_cm-1": 1484, "symmetry": "Au", "relative_intensity": 3, "raman_active": false, "kinetic_energy": "C 74%, O 26%", "motion": "stretches C–O antisymmetrically"}, {"frequency_cm-1": 1540, "symmetry": "Ag", "relative_intensity": null, "raman_active": true, "kinetic_energy": "C 72%, O 28%", "motion": "stretches C–O antisymmetrically"}]}, "ground_state": {"method": "r²SCAN+U", "program": "dft", "energy_above_hull_meV_per_atom": 1, "magnetic_order": "ferromagnetic", "kind_of_order_is_decided_in_this_method": false}, "notes_on_the_results": {"notes": ["The second strongest line, at 1419 cm⁻¹, is 97% as strong as the strongest, so a small error could make them change places.", "The Born charges, as means over directions and each element's atoms, are 2.48 for Ca, 2.28 for Mg, 2.36 for Fe, 2.27 for C and −1.56 for O. A line's dipole needn't follow from the mean Born charges, since their principal values run from 0.35 to 3.40 for C and from −2.63 to −0.77 for O.", "The remaining notes are on the crystal's structure and ground state.", "The magnetic order is undecided, since the lowest states are too close to rank with confidence.", "The gap depends on the order: in r²SCAN+U and on the same k-points, another state, with opposed spins and no net moment, has a gap that is 0.09 eV wider."]}, "run_times": {"this_property": ["r²SCAN+U finite-difference Γ-point phonons with their ground state (20 atoms, 48 k-points, spin-polarised): 45 min on 16 vCPUs (AMD EPYC).", "r²SCAN+U single point with Berry-phase polarisation, 61 runs (20 atoms, 60 k-points, spin-polarised): 14 to 35 s each on 16 vCPUs, summing to 22 min.", "HSE06 single point (20 atoms, 18 k-points, spin-polarised): 5.4 min on 16 vCPUs (AMD EPYC).", "HSE06 DFPT permittivity and Born charges with their ground state (20 atoms, 18 k-points, further k-points of its own for the field's response, spin-polarised): 6.0 min on 16 vCPUs (AMD EPYC).", "Together these used 21 vCPU-hours."]}}